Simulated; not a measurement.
{"material": "amorphous SiO₂/largely crystalline HfO₂ with an oxide layer of 75% Sn and 25% Mo", "family": "dipole layers between amorphous silica and largely crystalline hafnia", "design": {"dopant": "Sn", "codopant": "Mo", "share": 25}, "added_cations_1e14_per_cm2": {"Mo": 1.81, "Sn": 5.44}, "method": "Learned potentials made this structure. NEP89 quenched the two films, and PET-MAD relaxed them, and then, with every mass set to 25 u, melted the middle of the stack at 5000 K, held it at 3200 K for 4.5 ps, cooled it to 1400 K in 9 ps and then to 100 K, and relaxed it. r²SCAN at 500 eV (PAW, Γ point, dipole correction) then relaxed it for up to 12 steps, towards 0.12 eV/Å. Atoms tagged 0 stayed where the potentials put them, and those tagged 2 moved as one body. The undoped stacks' and crystalline oxides' values were calculated beforehand in the DFT code, with the same PAW files. A threshold shift is the vacuum step of a blank, which is the same stack with a layer of HfO₂, less this stack's.", "check_against_measurements": "This method missed its check: for six elements, differences between mean shifts were 0.32 V off, where 0.25 was allowed and predicting no change gives 0.44. That supports a large change's direction, and not its size. The other quantities are unchecked. No measured shift was compared for Mo. No measured shift was compared for Sn.", "limits": "There is no silicon channel, gate metal or fixed charge, and the layer was put at the interface by hand. The potentials have no explicit long-range electrostatics. PET-MAD's energies favour large dipoles more than r²SCAN's do, so it probably exaggerates differences between layers. The slab's free faces can set its gap. The melt's height is fixed by an assumed volume for each oxide, which the added thickness mostly repeats.", "note": "This is one small glass. Its step scatters from glass to glass by 0.6 to 1.2 V, depending on the layer, so only the mean of many is a prediction. A state's shares are as the DFT code divides it among the atoms, and another division would give other shares.", "zero_of_the_shifts": "The blank only adds HfO₂ to HfO₂, which should shift nothing, yet its vacuum step lies 0.26 ± 0.05 V from that of the stack with no layer, for an unknown cause. So the zero of these shifts is unsure by about that much, and those from the blank were mostly more negative than the measured ones. This layer's mean shift is negative from the blank and positive from the stack with no layer, so the calculation doesn't show which way it moves a threshold.", "threshold_shift_of_all_cells_V": {"mean": -0.128, "standard_error": 0.074, "cells": 120, "mean_from_the_stack_with_no_layer": 0.146}, "r2SCAN": {"vacuum_step_hafnia_less_silica_eV": -1.295, "slab_gap_eV": 1.466, "highest_filled_state_shares": {"Si": 0.0, "O": 0.95, "Hf": 0.05, "Mo": 0.0, "Sn": 0.0}, "lowest_empty_state_shares": {"Si": 0.02, "O": 0.5, "Hf": 0.01, "Mo": 0.01, "Sn": 0.45}, "threshold_shift_V": 0.054, "largest_force_left_eV_per_angstrom": 0.756, "dopants": {"Mo": {"effective_coordination_number": 4.08, "oxygen_bond_angstrom": 1.805, "share_of_its_oxygens_on_Si": 0.0, "share_of_its_oxygens_on_Hf": 0.8}, "Sn": {"effective_coordination_number": 5.13, "oxygen_bond_angstrom": 2.041, "share_of_its_oxygens_on_Si": 0.12, "share_of_its_oxygens_on_Hf": 0.88}}, "Si_O_Si_bridges": 42, "oxygens_on_one_Si": 12, "O_O_bonds": 0}, "structure_from_the_learned_potentials": {"cell_angstrom": [10.5, 10.5, 30.0], "elements": "Si Si O O O O Si Si O Si Si Si O O Si O O O O O Si Si Si O Si Si O O Si Si O Si O O O O O Si Si O O O O O O O O O O O Si O Si O O O Si O O O Si O O O O O O O O Si Si O O O O O Hf Hf Hf O O O Hf O O O O O Hf O Hf O Hf O O O O Hf O O Hf O Hf Hf Hf O O Hf Hf O Hf O O O O O Hf O O O O O Hf Hf Hf O Hf O Hf O O O O O O Hf O O O O O Hf O Hf O O O O O O O Mo O O Mo O O O Sn Sn O Sn O Sn O O O O Sn Sn", "tags": "11101110100010000010101010011111000100001110011001001010010111100110010111211111121212222121212112221222111211222212111221212112221111222222112111111111111111111111111111", "positions_angstrom": [[7.871, 9.613, 19.38], [8.257, 0.912, 9.374], [2.001, 5.75, 9.756], [2.651, 1.291, 7.381], [3.444, 3.089, 17.634], [0.985, 8.386, 14.653], [4.175, 9.211, 12.818], [8.625, 1.405, 6.272], [7.316, 6.7, 12.481], [2.862, 2.906, 7.312], [1.826, 6.92, 8.665], [10.411, 3.842, 6.222], [2.9, 5.473, 13.107], [6.499, 3.457, 7.545], [7.624, 4.631, 7.589], [4.256, 3.054, 6.39], [7.015, 5.874, 6.765], [8.949, 10.359, 5.849], [4.925, 6.737, 11.455], [7.37, 8.236, 5.724], [0.058, 0.286, 11.329], [3.783, 0.12, 7.419], [2.692, 4.321, 10.113], [3.461, 9.398, 6.388], [6.28, 7.641, 11.663], [7.291, 8.768, 8.93], [8.755, 1.414, 7.915], [7.025, 1.186, 14.277], [0.263, 3.336, 11.7], [8.113, 3.875, 10.368], [10.373, 9.916, 12.672], [4.275, 5.457, 12.269], [2.096, 7.242, 5.519], [6.136, 8.044, 8.04], [7.091, 1.838, 5.786], [0.516, 3.915, 13.166], [9.135, 4.276, 7.135], [0.604, 6.722, 6.006], [6.324, 7.329, 6.576], [3.176, 3.6, 8.77], [5.895, 4.18, 18.745], [1.486, 0.136, 10.518], [7.832, 2.304, 10.067], [7.843, 4.937, 9.153], [9.776, 2.42, 5.64], [7.171, 8.029, 10.351], [1.665, 8.339, 9.425], [1.421, 3.504, 6.805], [3.222, 7.095, 7.841], [9.618, 4.148, 10.884], [3.409, 7.758, 6.363], [8.639, 8.682, 7.971], [7.007, 5.135, 12.828], [4.869, 7.239, 5.854], [3.397, 9.112, 11.37], [10.0, 7.893, 5.741], [8.78, 8.806, 6.322], [3.378, 5.264, 15.795], [7.026, 10.352, 9.178], [7.08, 4.216, 11.527], [3.312, 1.181, 14.425], [5.455, 5.0, 13.304], [1.606, 3.388, 10.815], [5.224, 0.85, 7.194], [3.758, 9.966, 8.88], [10.334, 1.807, 11.808], [4.0, 4.434, 11.032], [0.204, 5.249, 5.385], [0.657, 6.54, 7.623], [2.605, 9.541, 10.046], [5.748, 2.313, 6.673], [9.379, 0.085, 10.199], [2.286, 0.345, 19.016], [1.551, 4.404, 19.08], [7.959, 2.502, 24.609], [3.435, 2.785, 14.252], [5.303, 7.721, 20.32], [0.002, 4.323, 20.418], [2.366, 6.675, 19.321], [7.29, 6.366, 17.693], [8.764, 9.466, 15.329], [2.709, 6.006, 24.603], [9.847, 7.388, 20.524], [10.401, 2.504, 24.552], [4.846, 0.422, 18.644], [7.961, 6.0, 24.604], [2.703, 9.505, 24.607], [10.355, 7.757, 22.595], [9.106, 7.754, 24.182], [0.244, 1.584, 18.402], [6.519, 9.501, 23.082], [1.06, 2.634, 20.946], [9.107, 0.751, 24.184], [6.759, 8.503, 18.851], [7.632, 4.248, 22.792], [8.86, 5.66, 20.859], [1.368, 9.934, 16.666], [3.853, 0.753, 24.182], [5.105, 0.752, 22.597], [7.634, 0.749, 22.796], [7.36, 5.406, 15.762], [5.106, 7.751, 22.595], [3.853, 7.754, 24.179], [3.855, 4.254, 24.184], [2.175, 2.394, 19.278], [6.633, 7.182, 15.359], [8.703, 8.984, 20.618], [1.27, 6.006, 23.076], [0.257, 10.249, 14.683], [4.076, 5.908, 18.183], [6.519, 6.0, 23.081], [7.633, 7.753, 22.794], [5.105, 4.252, 22.599], [10.356, 0.753, 22.596], [3.613, 8.245, 19.502], [10.402, 6.006, 24.549], [2.027, 4.176, 14.397], [5.925, 9.491, 21.051], [3.867, 2.545, 20.334], [2.383, 7.757, 22.788], [2.384, 0.756, 22.791], [3.799, 5.91, 20.64], [6.518, 2.499, 23.082], [7.608, 8.191, 16.694], [1.267, 9.506, 23.077], [6.35, 2.708, 21.017], [5.589, 0.931, 20.34], [10.397, 9.506, 24.552], [1.27, 2.505, 23.079], [2.708, 2.505, 24.608], [9.842, 6.145, 18.757], [9.187, 6.814, 15.86], [9.103, 3.518, 19.246], [5.825, 4.171, 16.163], [5.144, 9.501, 24.55], [9.106, 4.25, 24.18], [5.15, 2.501, 24.556], [5.152, 6.005, 24.555], [7.954, 9.502, 24.615], [2.384, 4.255, 22.792], [8.744, 4.455, 16.968], [7.793, 5.08, 19.114], [10.356, 4.251, 22.594], [3.536, 10.098, 17.424], [1.667, 6.813, 17.372], [7.705, 1.891, 16.975], [4.08, 0.248, 13.334], [6.367, 5.936, 20.749], [1.051, 6.146, 20.953], [8.997, 9.508, 18.119], [8.004, 4.722, 14.01], [7.699, 0.589, 15.696], [0.854, 8.414, 19.588], [1.068, 5.967, 14.984], [4.367, 4.509, 17.153], [9.663, 1.268, 15.612], [7.43, 0.618, 19.616], [5.761, 8.954, 12.444], [2.599, 7.401, 15.444], [4.979, 4.253, 20.547], [3.822, 8.326, 16.66], [0.486, 10.053, 18.404], [3.801, 0.762, 15.903], [9.616, 2.64, 17.158], [6.523, 9.912, 16.443], [1.721, 0.935, 14.245], [3.63, 8.098, 13.84], [0.69, 3.779, 16.344], [0.075, 5.673, 16.881], [10.091, 7.034, 13.809]]}, "structure_after_r2SCAN": {"cell_angstrom": [10.5, 10.5, 30.0], "elements": "Si Si O O O O Si Si O Si Si Si O O Si O O O O O Si Si Si O Si Si O O Si Si O Si O O O O O Si Si O O O O O O O O O O O Si O Si O O O Si O O O Si O O O O O O O O Si Si O O O O O Hf Hf Hf O O O Hf O O O O O Hf O Hf O Hf O O O O Hf O O Hf O Hf Hf Hf O O Hf Hf O Hf O O O O O Hf O O O O O Hf Hf Hf O Hf O Hf O O O O O O Hf O O O O O Hf O Hf O O O O O O O Mo O O Mo O O O Sn Sn O Sn O Sn O O O O Sn Sn", "tags": "11101110100010000010101010011111000100001110011001001010010111100110010111211111121212222121212112221222111211222212111221212112221111222222112111111111111111111111111111", "positions_angstrom": [[8.079, 10.74, 19.148], [8.188, 0.978, 9.367], [1.933, 5.71, 9.73], [2.651, 1.291, 7.381], [3.59, 4.035, 17.401], [1.286, 9.339, 14.796], [4.411, 9.754, 12.705], [8.625, 1.405, 6.272], [7.381, 7.003, 12.592], [2.862, 2.906, 7.312], [1.826, 6.92, 8.665], [10.411, 3.842, 6.222], [2.979, 5.98, 12.807], [6.499, 3.457, 7.545], [7.624, 4.631, 7.589], [4.256, 3.054, 6.39], [7.015, 5.874, 6.765], [8.949, 10.359, 5.849], [5.056, 7.044, 11.339], [7.37, 8.236, 5.724], [0.06, 0.31, 11.289], [3.783, 0.12, 7.419], [2.747, 4.356, 10.106], [3.461, 9.398, 6.388], [6.398, 7.905, 11.644], [7.291, 8.768, 8.93], [8.755, 1.414, 7.915], [7.278, 2.142, 13.971], [0.412, 3.31, 11.731], [8.217, 3.885, 10.347], [10.349, 9.763, 12.58], [4.386, 5.741, 12.071], [2.096, 7.242, 5.519], [6.136, 8.044, 8.04], [7.091, 1.838, 5.786], [0.58, 4.124, 13.096], [9.135, 4.276, 7.135], [0.604, 6.722, 6.006], [6.324, 7.329, 6.576], [3.176, 3.6, 8.77], [5.971, 5.282, 18.483], [1.428, 0.143, 10.444], [7.716, 2.359, 10.065], [7.843, 4.937, 9.153], [9.776, 2.42, 5.64], [7.366, 8.071, 10.355], [1.746, 8.302, 9.535], [1.421, 3.504, 6.805], [3.222, 7.095, 7.841], [9.801, 3.875, 10.685], [3.409, 7.758, 6.363], [8.639, 8.682, 7.971], [7.137, 5.378, 12.855], [4.869, 7.239, 5.854], [3.461, 9.471, 11.409], [10.0, 7.893, 5.741], [8.78, 8.806, 6.322], [3.382, 6.164, 15.572], [7.026, 10.352, 9.178], [7.461, 4.423, 11.634], [3.564, 1.843, 14.116], [5.538, 5.239, 13.111], [1.819, 3.34, 10.943], [5.224, 0.85, 7.194], [3.758, 9.966, 8.88], [10.494, 1.747, 12.049], [4.119, 4.665, 10.888], [0.204, 5.249, 5.385], [0.657, 6.54, 7.623], [2.634, 9.592, 10.044], [5.748, 2.313, 6.673], [9.328, 0.237, 10.258], [2.435, 1.436, 18.886], [1.584, 5.435, 18.766], [8.233, 3.652, 24.403], [3.422, 3.466, 13.999], [5.526, 8.866, 20.167], [0.177, 5.418, 20.236], [2.605, 7.832, 19.106], [7.393, 7.42, 17.453], [9.008, 10.442, 15.09], [2.983, 7.156, 24.397], [10.071, 8.506, 20.364], [10.674, 3.655, 24.346], [5.048, 1.522, 18.469], [8.235, 7.15, 24.398], [2.976, 10.656, 24.4], [10.628, 8.907, 22.389], [9.379, 8.904, 23.976], [0.347, 2.675, 18.293], [6.792, 10.652, 22.876], [1.284, 3.777, 20.756], [9.38, 1.901, 23.978], [6.986, 9.6, 18.643], [7.906, 5.398, 22.586], [9.068, 6.809, 20.678], [1.498, 11.161, 16.574], [4.126, 1.903, 23.976], [5.379, 1.902, 22.391], [7.908, 1.899, 22.59], [7.482, 6.45, 15.558], [5.379, 8.901, 22.389], [4.127, 8.904, 23.973], [4.129, 5.404, 23.978], [2.35, 3.486, 19.092], [6.812, 8.254, 15.143], [8.988, 10.155, 20.353], [1.543, 7.156, 22.87], [0.534, 11.249, 14.842], [4.105, 6.942, 17.906], [6.793, 7.15, 22.875], [7.907, 8.903, 22.588], [5.379, 5.402, 22.393], [10.63, 1.903, 22.39], [3.834, 9.393, 19.356], [10.676, 7.156, 24.343], [2.068, 4.905, 14.181], [6.225, 10.641, 20.824], [4.057, 3.687, 20.114], [2.657, 8.907, 22.582], [2.658, 1.906, 22.584], [4.012, 7.039, 20.398], [6.792, 3.649, 22.876], [7.743, 9.248, 16.519], [1.54, 10.656, 22.871], [6.585, 3.878, 20.774], [5.846, 2.079, 20.13], [10.671, 10.656, 24.345], [1.543, 3.655, 22.873], [2.982, 3.656, 24.402], [9.916, 7.285, 18.524], [9.335, 7.822, 15.605], [9.217, 4.621, 19.098], [5.888, 5.275, 15.909], [5.418, 10.652, 24.343], [9.38, 5.4, 23.973], [5.424, 3.652, 24.35], [5.425, 7.156, 24.349], [8.228, 10.652, 24.408], [2.658, 5.405, 22.586], [8.881, 5.534, 16.821], [7.97, 6.228, 18.955], [10.629, 5.401, 22.388], [3.726, 11.161, 17.325], [1.755, 7.796, 17.123], [7.818, 2.986, 16.645], [4.437, 0.839, 13.134], [6.581, 7.062, 20.495], [1.275, 7.248, 20.696], [9.182, 10.642, 17.858], [8.065, 5.172, 14.139], [7.91, 1.626, 15.434], [1.062, 9.477, 19.326], [1.014, 6.806, 14.518], [4.506, 5.484, 17.002], [9.88, 2.292, 15.514], [7.653, 1.758, 19.333], [5.942, 9.33, 12.253], [2.901, 8.214, 15.418], [5.168, 5.369, 20.361], [3.903, 9.342, 16.662], [0.617, 11.183, 18.335], [4.003, 1.587, 15.647], [9.684, 3.685, 17.055], [6.724, 10.974, 16.181], [2.034, 1.37, 13.799], [3.923, 8.72, 13.833], [0.786, 4.73, 16.147], [0.227, 6.589, 16.754], [10.355, 8.308, 13.941]]}, "run_times": ["melt and quench of 2 cells with the learned potential PET-MAD, 64 runs (170 atoms): 3,435 to 5,877 s each on 4 vCPUs (AMD EPYC, Intel Xeon).", "r²SCAN relaxation, 128 runs (170 atoms): 149 to 1,060 s each on 16 vCPUs (AMD EPYC, Intel Xeon).", "HSE06 single point, 3 runs (170 atoms): 478 to 799 s each on 16 vCPUs (AMD EPYC, Intel Xeon)."]}